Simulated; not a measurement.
{"formula": "InTiF4", "space_group": "C2/c", "property": "orbital make-up of the electronic states", "method": {"name": "r²SCAN+U (U = 1.4 eV on Ti), with Löwdin's projections of the states", "program": "our DFT code", "known_error": "In our tests on eleven compounds of Cr to Ni, VASP's U, which acts on other orbitals than our DFT code's, gave the d states 1 to 9 points more of the valence edge, in one made the lowest empty state another band's, and moved the d states' centre up by up to 0.4 eV and the anion's p down by up to 0.6 in the five where those were compared, while another choice of orbitals often changes a share by 10 to 60% of itself."}, "notes": ["Our DFT code projects the states on free atoms' orbitals, made orthogonal by Löwdin's method, and our own script averages over energy, so counts and shares are approximate.", "A shell's centre is the mean energy of the middle 80% of its filled states, over all its element's atoms, and its marks are the means around their 10% and 90% points. Its count includes its share of the bonds, so a formally empty shell has one too.", "What a shell has below the lowest energy that is counted, as in the 2s bands of N, O and F, is left out, so its count can be short.", "Energies are from the valence-band top, and states are counted down to −12 eV, or −17 for In 5s. A shell may have gaps between its marks, so its centre is a mean and needn't be a level. Weight in a distant band can pull a mark far out, and the centre too.", "The U lowers the filled states of the shell that it acts on and raises the empty ones, so these figures depend on its size.", "The shares of the highest filled and the lowest empty state are means over any states that are degenerate with them. Those within 0.3 eV can differ, since a flatter band nearby can outweigh that state.", "The rest of the states lies in shells that aren't named, such as most elements' outer s, or in no orbital, as between the atoms. Most metals' empty p shells aren't projected on, so their neighbours' counts and shares take in part of that weight.", "These states are calculated without spin–orbit coupling, which would split In 5p.", "The remaining notes are on the crystal's structure and ground state.", "In our tests on five chlorides and bromides, the gap in r²SCAN with a U was up to 1.5 eV too narrow. We have tested no fluoride, whose gap may be several eV too narrow.", "r²SCAN+U can choose the wrong magnetic order, or give one to a crystal that really has none.", "A U can give moments to a compound with one d electron that really has none, as it does the metal SrVO₃, and VO₂, whose ions really pair."], "caution": "The crystal's structure or ground state is in some doubt; see the notes after the results.", "structure": {"cell": {"a": 13.225, "b": 5.167, "c": 5.621, "beta": 107.71}, "sites": [["In", "4e", 0, 0.2304, 0.25], ["Ti", "4c", 0.25, 0.25, 0], ["F", "8f", 0.1102, 0.3936, 0.9392], ["F", "8f", 0.207, 0.0546, 0.6734]], "relaxed_in": "r²SCAN+U (U = 1.4 eV on Ti)", "starting_structure": "a calculated one from the Open Quantum Materials Database"}, "values": {"filled_shells": {"In 5s": {"electrons_per_atom": 1.7, "centre_eV": -2.61, "lower_mark_eV": -7.1, "upper_mark_eV": -1.1}, "In 5p": {"electrons_per_atom": 0.5, "centre_eV": -5.01, "lower_mark_eV": -7.2, "upper_mark_eV": -1.8}, "Ti 3d": {"electrons_per_atom": 1.9, "centre_eV": -3.76, "lower_mark_eV": -7.3, "upper_mark_eV": -0.2}, "F 2p": {"electrons_per_atom": 5.6, "centre_eV": -5.96, "lower_mark_eV": -7.3, "upper_mark_eV": -5.0}}, "shares_within_0.3_eV_of_the_valence_band_top_percent": {"Ti 3d": 84, "F 2p": 14, "the rest": 2}, "shares_within_0.3_eV_of_the_conduction_band_bottom_percent": {"Ti 3d": 88, "F 2p": 8, "In 5p": 3, "the rest": 1}, "shares_of_the_highest_filled_state_percent": {"Ti 3d": 78, "F 2p": 15, "In 5s": 4, "the rest": 2}, "shares_of_the_lowest_empty_state_percent": {"Ti 3d": 92, "F 2p": 6, "In 5p": 1, "the rest": 1}, "other_spins_edge_below_the_valence_band_top_eV": 0.78, "other_spins_edge_above_the_conduction_band_bottom_eV": 0.52, "top_and_bottom_have_opposite_spins": false}, "ground_state": {"method": "r²SCAN+U", "program": "our DFT code", "energy_above_hull_meV_per_atom": 0, "magnetic_order": "ferromagnetic", "kind_of_order_is_decided_in_this_method": false}, "notes_on_the_results": {"notes": ["The remaining notes are on the crystal's structure and ground state.", "The magnetic order is undecided, since the lowest states are too close to rank with confidence.", "The electrons with a U may settle in several states, and this is the lowest that a search found in this cell."]}, "run_times": {"this_property": ["Our DFT code, r²SCAN+U single point with density of states (12 atoms, 180 k-points, 1,584-point k-mesh for the density of states, spin-polarised): 59 s on 16 vCPUs (AMD EPYC)."]}}